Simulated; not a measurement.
{"property": "core-level binding energies and their shifts (XPS)", "surface": "bare TiN(100)", "species": "ZrCp(NMe2)3 ((cyclopentadienyl)tris(dimethylamido)zirconium), adsorbed whole. Its Zr is bonded to 1 N of the surface; 3 of its N are each bonded to 1 Ti of the surface.", "structure_from": "r²SCAN+rVV10 in our DFT code relaxed it, after a search with a learned potential. It's the lowest structure found in which the adsorbate stays whole, and its reactions, which may lead lower, weren't searched for. In that functional it lies at -2.44 eV from the clean slab and the free adsorbate.", "series": ["Core levels after adsorption of compounds of Zr on bare TiN(100), changing the ligands", "Core levels after adsorption of ZrCp(NMe2)3 on the metals, nitrides and oxides that meet in selective deposition, changing the surface"], "slab": "The slab was cut from the bulk crystal, with 4 atomic layers. The lowest 2 are held at the bulk's places. Here its cell has 52 Ti, 55 N, Zr, 11 C and 23 H in all, on 1.16 nm², which makes 0.86 of the added species per nm².", "definition": "A binding energy is the energy that takes one electron out of that atom's core shell, with the other electrons relaxed and the nuclei held, as in the main line of an X-ray photoelectron spectrum (XPS). It counts from the Fermi level. For a shift from a gas, the clean face's work function is added. A shift is this line less the other, so that a positive one is a higher binding energy. Its initial-state part is the change in the depth of the shell's Kohn–Sham level without a hole, and its final-state part is the rest, which is negative where the hole is better screened. Satellites, multiplets and vibrations are left out.", "method": "Plane-wave PAW DFT in VASP 6.6.1, in r²SCAN, RPBE and PBEsol, all on that one structure, with a cutoff of 450 eV, real-space projectors, Gaussian smearing of 0.15 eV, a Γ-centred 3×3 mesh, and the Coulomb kernel cut off across the vacuum. The PAW files are Ti_sv, N_GW, Zr_sv, C and H. Each energy is the difference of two self-consistent total energies, with and without the hole (ΔSCF). The hole is spherical and has no spin, and the rest of the core is frozen. The runs have no spin. The electron goes to the Fermi level. Our own classical correction, for a charge and its mirror image with the calculated dipole, takes out the repulsion of the hole's periodic images. Charges are Bader's, from critic2, and count the hole's own. They're only a rough guide to a shift, since a hole makes its atom's basin swell, and the border between two atoms of one element moves easily. So a species' gain of Bader electrons overstates what the hole draws from the slab, most of all where its atom is bonded to the surface. A bond here is a distance within about 0.4 Å of the sum of two covalent radii.", "scale": "The calculation gives only differences, so each functional is made to match one measured line of each element, which no shift depends on: Zr 3d5/2 at 178.8 eV from the Fermi level in zirconium (as given by the X-Ray Data Booklet); N 1s at 405.52 eV in NH3 gas (as given by Jana and Herbert, 2023); C 1s at 290.84 eV in CH4 gas (as given by Wang and Chong, 2025); Ti 2p3/2 at 453.8 eV from the Fermi level in titanium (as given by the X-Ray Data Booklet).", "known_errors": "Our lab check was on faces of metals, clean and with atoms or small molecules. r²SCAN missed 19 measured shifts of the substrate's own top atoms by 0.07 eV on average, or 20% of their mean size (RPBE by 0.06 eV and PBEsol by 0.06 eV), and by 0.1 at most, and had the right sign in 15 of the 15 of 0.2 eV or more. It missed 34 binding energies by 0.20 eV on average, or 0.05% (RPBE by 0.26 eV and PBEsol by 0.27 eV), and by 0.7 at most. In a change of those from one species or surface to another it missed by 0.29 eV, or 23% of the changes' mean size. That met our own marks. It had no case like this one, with such a species on this sort of substrate, so these values' errors may be larger. A transition metal's own line in a compound is less sure: r²SCAN missed 6 measured shifts of Ti, Cr, Fe and Co between gases by 0.45 eV on average, or 18% (HSE06 by 0.30 eV). The scale of Zr and Ti is set in a metallic crystal, and carries over to other materials less well. On such scales r²SCAN's binding energies of gases were off from measurements by -0.1 to +0.1 eV for Sn, -1.2 to -0.3 eV for Ti, -1.1 to -0.3 eV for Cr, +0.3 to +0.4 eV for Fe and +0.2 to +0.9 eV for Co (at most 0.3%), and no other element was tested. A distance between such a line and another element's has that error too, and shifts between like compounds should be surer. On the molecules by which we chose the PAW files, r²SCAN's shifts differed on average from those of all-electron PySCF, whose whole core relaxes, by 0.05 eV for Zr (2%; 4 molecules; 0.05 eV in the final-state part alone), 0.04 eV for N (1%; 8 molecules; 0.02 eV in the final-state part alone), 0.05 eV for C (1%; 10 molecules; 0.03 eV in the final-state part alone) and 0.09 eV for Ti (3%; 3 molecules; 0.10 eV in the final-state part alone). In tests on Al, Cu or Ru, a line moved by 0.02 eV on average and 0.07 at most with the holes twice as far apart, at the same coverage (6 holes, in PBEsol); by 0.01 eV on average and 0.02 at most with a finer k-mesh (6 holes, in PBEsol); by 0.04 eV on average and 0.14 at most with a cutoff of 600 eV and exact projectors (6 holes, in r²SCAN). At the top of a tall species the holes' distance moved one by 0.11 eV. No thicker slab of a metal was tested. No shift of a surface species from a free molecule was checked against measurements, and such a one also has the error of the face's vacuum level. The lines are for this coverage, and include the field of the species in the other cells. In three PBEsol tests outside metals, a quarter of the coverage moved a line by 0.14 to 0.37 eV, or 14 to 27% of the species' change to the vacuum level. A line also depends on its structure: bonds 0.02 Å shorter moved one molecule's Hf 4f by 0.22 eV.", "substrate": {"about": "Its own lines are of a hole in a supercell of 128 atoms of the bulk crystal, at the slab's calculated lattice. The scales' crystals have lattices of their own, so even a pure metal's line can differ a little from the one that sets its scale.", "binding_energy_eV": {"Ti 2p3/2": {"r²SCAN": 454.73, "RPBE": 454.75, "PBEsol": 454.76}, "N 1s": {"r²SCAN": 397.22, "RPBE": 397.22, "PBEsol": 397.43}}, "clean_face's_work_function_eV": {"r²SCAN": 2.71, "RPBE": 2.63, "PBEsol": 2.91}, "work_function_with_the_species_in_r²SCAN_eV": 2.47}, "lines": [{"line": "Zr 3d5/2", "atom": "Zr1", "which_is": "Zr in ZrCp(NMe2)3, bonded to 3 N and 5 C, and to N of the surface", "atoms_like_it_with_itself": 1, "bond_lengths_ang": {"N": [2.2, 2.33, 2.33], "C": [2.63, 2.66, 2.66, 2.66, 2.67], "surface N": [2.39]}, "height_over_the_clean_face's_outermost_heavy_atom_ang": 2.6, "binding_energy_eV": {"r²SCAN": 180.85, "RPBE": 180.72, "PBEsol": 180.67}, "shifts": [{"from": "free ZrCp(NMe2)3's Zr bonded to 3 N and 5 C", "eV": {"r²SCAN": -1.9, "RPBE": -1.91, "PBEsol": -1.62}, "initial-state_part_in_r²SCAN_eV": 1.24, "final-state_part_in_r²SCAN_eV": -3.14}], "in_r²SCAN": {"bader_charge_without_and_with_the_hole_e": [2.16, 1.77], "species'_gain_of_bader_electrons_with_the_hole": 1.19, "correction_for_the_hole's_images_already_included_eV": 0.0}}, {"line": "N 1s", "atom": "N2", "which_is": "N in ZrCp(NMe2)3, bonded to 2 C and Zr, and to Ti of the surface", "atoms_like_it_with_itself": 2, "bond_lengths_ang": {"C": [1.46, 1.47], "Zr": [2.33], "surface Ti": [2.26]}, "height_over_the_clean_face's_outermost_heavy_atom_ang": 2.3, "doubt": "With a hole in every cell the work function is under 2 eV, so the species probably draws too many electrons. In one such test, putting the holes twice as far apart cut those by 30%, and the line by 0.11 eV.", "binding_energy_eV": {"r²SCAN": 399.02, "RPBE": 398.95, "PBEsol": 399.06}, "shifts": [{"from": "the substrate's own line", "eV": {"r²SCAN": 1.8, "RPBE": 1.73, "PBEsol": 1.63}, "initial-state_part_in_r²SCAN_eV": 0.75, "final-state_part_in_r²SCAN_eV": 1.05}, {"from": "free ZrCp(NMe2)3's N bonded to 2 C and Zr (the mean of 3 such atoms, at 402.79 eV in r²SCAN, which lie from 402.59 to 402.92)", "eV": {"r²SCAN": -1.06, "RPBE": -1.16, "PBEsol": -1.02}, "initial-state_part_in_r²SCAN_eV": 0.83, "final-state_part_in_r²SCAN_eV": -1.89}], "in_r²SCAN": {"bader_charge_without_and_with_the_hole_e": [-1.29, -1.21], "species'_gain_of_bader_electrons_with_the_hole": 0.67, "correction_for_the_hole's_images_already_included_eV": -0.01}}, {"line": "N 1s", "atom": "N3", "which_is": "N in ZrCp(NMe2)3, bonded to 2 C and Zr, and to Ti of the surface", "atoms_like_it_with_itself": 1, "bond_lengths_ang": {"C": [1.46, 1.46], "Zr": [2.2], "surface Ti": [2.27]}, "height_over_the_clean_face's_outermost_heavy_atom_ang": 2.2, "binding_energy_eV": {"r²SCAN": 399.31, "RPBE": 399.25, "PBEsol": 399.36}, "shifts": [{"from": "the substrate's own line", "eV": {"r²SCAN": 2.09, "RPBE": 2.03, "PBEsol": 1.92}, "initial-state_part_in_r²SCAN_eV": 1.1, "final-state_part_in_r²SCAN_eV": 0.99}, {"from": "free ZrCp(NMe2)3's N bonded to 2 C and Zr (the mean of 3 such atoms, at 402.79 eV in r²SCAN, which lie from 402.59 to 402.92)", "eV": {"RPBE": -0.87, "PBEsol": -0.73}, "initial-state_part_in_r²SCAN_eV": 1.19, "final-state_part_in_r²SCAN_eV": -1.96}], "in_r²SCAN": {"bader_charge_without_and_with_the_hole_e": [-1.29, -1.22], "species'_gain_of_bader_electrons_with_the_hole": 0.69, "correction_for_the_hole's_images_already_included_eV": -0.01}}, {"line": "C 1s", "atom": "C4", "which_is": "C in ZrCp(NMe2)3, bonded to 3 H and N", "atoms_like_it_with_itself": 6, "bond_lengths_ang": {"H": [1.09, 1.1, 1.11], "N": [1.46]}, "height_over_the_clean_face's_outermost_heavy_atom_ang": 2.7, "binding_energy_eV": {"r²SCAN": 286.31, "RPBE": 286.19, "PBEsol": 286.1}, "shifts": [{"from": "free ZrCp(NMe2)3's C bonded to 3 H and N", "eV": {"r²SCAN": -1.8, "RPBE": -1.91, "PBEsol": -1.79}, "initial-state_part_in_r²SCAN_eV": 0.48, "final-state_part_in_r²SCAN_eV": -2.28}], "in_r²SCAN": {"bader_charge_without_and_with_the_hole_e": [0.42, -0.76], "species'_gain_of_bader_electrons_with_the_hole": 0.68, "range_of_the_like_atoms'_initial-state_shifts_from_this_one_eV": [-0.1, 0.13], "correction_for_the_hole's_images_already_included_eV": -0.01}}, {"line": "C 1s", "atom": "C5", "which_is": "C in ZrCp(NMe2)3, bonded to H, 2 C and Zr", "atoms_like_it_with_itself": 5, "bond_lengths_ang": {"H": [1.08], "C": [1.4, 1.42], "Zr": [2.66]}, "height_over_the_clean_face's_outermost_heavy_atom_ang": 5.0, "doubt": "With a hole in every cell the work function is under 2 eV, so the species probably draws too many electrons. In one such test, putting the holes twice as far apart cut those by 30%, and the line by 0.11 eV. The hole draws much of an electron from the slab, although it lies over 4 Å above the surface. That state may be weak in a spectrum, whose main line would then lie higher.", "binding_energy_eV": {"r²SCAN": 285.43, "RPBE": 285.31, "PBEsol": 285.39}, "shifts": [{"from": "free ZrCp(NMe2)3's C bonded to H, 2 C and Zr", "eV": {"r²SCAN": -1.7, "RPBE": -1.8, "PBEsol": -1.6}, "initial-state_part_in_r²SCAN_eV": 0.18, "final-state_part_in_r²SCAN_eV": -1.88}], "in_r²SCAN": {"bader_charge_without_and_with_the_hole_e": [-0.17, -1.29], "species'_gain_of_bader_electrons_with_the_hole": 0.9, "range_of_the_like_atoms'_initial-state_shifts_from_this_one_eV": [-0.01, 0.04], "correction_for_the_hole's_images_already_included_eV": -0.03}}, {"line": "Ti 2p3/2", "atom": "Ti6", "which_is": "surface Ti bonded to 5 N, and to N of the species", "atoms_like_it_with_itself": 3, "bond_lengths_ang": {"N": [2.11, 2.11, 2.14, 2.14, 2.15], "species N": [2.26]}, "height_over_the_clean_face's_outermost_heavy_atom_ang": 0.0, "binding_energy_eV": {"r²SCAN": 454.93, "RPBE": 454.91, "PBEsol": 454.91}, "shifts": [{"from": "the substrate's own line", "eV": {"r²SCAN": 0.2, "RPBE": 0.16, "PBEsol": 0.15}, "initial-state_part_in_r²SCAN_eV": 0.28, "final-state_part_in_r²SCAN_eV": -0.08}], "in_r²SCAN": {"bader_charge_without_and_with_the_hole_e": [1.87, 1.49], "range_of_the_like_atoms'_initial-state_shifts_from_this_one_eV": [-0.24, 0.0], "correction_for_the_hole's_images_already_included_eV": 0.0}}, {"line": "N 1s", "atom": "N7", "which_is": "surface N bonded to 5 Ti, and to Zr of the species", "atoms_like_it_with_itself": 1, "bond_lengths_ang": {"Ti": [2.14, 2.14, 2.18, 2.19, 2.24], "species Zr": [2.39]}, "height_over_the_clean_face's_outermost_heavy_atom_ang": 0.2, "binding_energy_eV": {"r²SCAN": 397.32, "RPBE": 397.31, "PBEsol": 397.52}, "shifts": [{"from": "the substrate's own line", "eV": {"r²SCAN": 0.11, "RPBE": 0.09, "PBEsol": 0.09}, "initial-state_part_in_r²SCAN_eV": 0.19, "final-state_part_in_r²SCAN_eV": -0.08}], "in_r²SCAN": {"bader_charge_without_and_with_the_hole_e": [-1.88, -1.56], "correction_for_the_hole's_images_already_included_eV": 0.0}}], "agreement_of_the_functionals": {"shifts_whose_sign_they_agree_on": 8, "shifts_whose_sign_they_disagree_on": 0, "other_shifts_within_0.1_eV_of_zero_in_one_or_more": 1, "their_mean_span": "0.15 eV, or 11% of the shifts' mean size"}, "clean_face's_top_atoms'_binding_energies_in_r²SCAN_eV": ["N bonded to 5 Ti, 0.0 Å deep: 396.83", "Ti bonded to 5 N, 0.2 Å deep: 454.80", "N bonded to 6 Ti, 2.2 Å deep: 397.44", "Ti bonded to 6 N, 2.2 Å deep: 454.55"], "structure": {"about": "In Å, with z along the outward normal. The atoms with lines are numbered, and the rest of the species and the slab's nearest atoms follow.", "cell_ang": [[10.77, 0.0, 0.0], [0.0, 10.77, 0.0], [0.0, 0.0, 22.0]], "atoms": ["Zr1 0.00 0.00 0.00", "N2 0.25 2.29 -0.33", "N3 -2.13 -0.43 -0.37", "C4 1.53 2.86 0.10", "C5 -0.70 -0.84 2.43", "Ti6 0.04 2.18 -2.57", "N7 0.42 0.08 -2.35", "C -0.95 0.55 2.43", "C 0.28 1.21 2.36", "C 1.31 0.24 2.27", "C 0.69 -1.02 2.36", "H -1.43 -1.63 2.53", "H -1.91 1.03 2.52", "H 0.42 2.27 2.41", "H 2.37 0.44 2.24", "H 1.19 -1.97 2.41", "C -2.68 -1.72 0.04", "C -3.14 0.55 0.05", "H -2.92 -1.74 1.11", "H -3.64 -1.89 -0.48", "H -2.01 -2.54 -0.18", "H -3.35 0.48 1.12", "H -4.09 0.34 -0.47", "H -2.83 1.57 -0.19", "C 0.49 -3.26 0.17", "N 1.10 -2.02 -0.33", "C 2.49 -2.06 0.11", "H 1.12 -4.12 -0.09", "H 0.34 -3.27 1.26", "H -0.48 -3.44 -0.29", "H 2.59 -2.21 1.19", "H 3.04 -2.89 -0.36", "H 3.02 -1.14 -0.16", "C -0.79 3.20 0.18", "H -1.76 2.98 -0.27", "H -0.54 4.23 -0.09", "H -0.91 3.16 1.27", "H 2.36 2.21 -0.17", "H 1.71 3.84 -0.38", "H 1.56 3.05 1.18", "N 2.11 2.58 -2.67", "N -0.39 4.24 -2.62", "N 0.02 2.15 -4.71", "Ti 0.87 -2.00 -2.57", "N -2.08 1.76 -2.61", "Ti -1.70 -0.34 -2.59", "Ti 2.54 0.51 -2.72", "Ti 0.41 0.08 -4.59", "Ti -3.31 -2.84 -2.76", "N -3.75 -0.75 -2.68", "Ti -4.15 1.34 -2.76", "Ti 1.69 4.65 -2.77", "Ti 3.35 -3.65 -2.76", "N 1.28 6.70 -2.63", "N 2.94 -1.57 -2.67", "N -1.24 8.34 -2.61", "Ti -0.81 6.29 -2.76", "Ti -2.47 3.82 -2.76", "Ti -0.39 4.20 -4.75", "Ti 2.07 2.55 -4.76", "Ti -2.02 1.72 -4.73", "N 4.57 0.91 -2.58", "N 5.40 -3.23 -2.59", "N 0.84 -1.98 -4.71"]}, "run_times": ["the ground state of a slab in VASP, in PBEsol and then RPBE and then r²SCAN (142 atoms): 3,214 s on 16 vCPUs (Intel Xeon).", "a core hole of a slab in VASP, in PBEsol and then RPBE and then r²SCAN, 7 runs (142 atoms): 2,544 to 5,912 s each on 16 vCPUs (AMD EPYC, Intel Xeon)."]}